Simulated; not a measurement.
{"formula": "Ti2Ge3Si", "space_group": "C222_1", "property": "surface energy and work function", "of": {"face": "(0 0 1)", "terminations": ["TiGe2, with TiGeSi at 2.18 Å beneath it as cut", "TiGeSi, with TiGe2 at 2.18 Å beneath it as cut"]}, "method": {"name": "r²SCAN on a slab", "program": "dft", "known_error": "In our r²SCAN tests, work functions were 0.2 eV too low on average and up to 0.7 (37 faces of 16 crystals), and five elements' mean surface energies within 21% of measurement; compounds' are untested."}, "notes": ["The surface stress is rough: in our test on one face of a metal, it went from 0.8 to 1.9 N/m with the mesh and the thickness.", "The cut breaks 14.2 Ti–Ge (2.60 to 2.61 Å), 9.4 Ti–Ti (3.27 to 3.30 Å), 4.7 Ge–Ge (2.64 Å), 4.7 Ge–Si (2.56 Å) and 4.7 Ti–Si (2.60 Å) bonds per nm², for the two new faces together.", "The slab's two sides differ, so its energy and stress are their means, and any pair of numbers is in the order of the terminations.", "The slab is bare and stoichiometric. A learned potential (PET-OMat) chose its cut and starting positions, from which r²SCAN relaxed it, with its middle held. A reconstruction may have been missed, and no other thickness was tried."], "values": {"mean_surface_energy_J_per_m2": 1.74, "work_function_eV": [3.86, 4.13], "mean_tensile_surface_stress_averaged_over_directions_N_per_m": 2.9, "outer_atoms_move_out_from_slab_middle_A": [{"Ge": 0.07, "Ti": -0.08}, {"Ti": -0.01, "Ge": 0.17, "Si": 0.04}]}, "structure": {"cell": {"a": 4.967, "b": 8.526, "c": 8.701}, "sites": [["Ti", "4a", 0.2468, 0, 0], ["Ti", "4b", 0, 0.2484, 0.25], ["Ge", "4b", 0, 0.5824, 0.25], ["Ge", "8c", 0.2443, 0.1661, 0.5032], ["Si", "4b", 0, 0.9156, 0.25]], "relaxed_in": "r²SCAN", "starting_structure": "an ordered model of a disordered alloy, made by putting other elements into a structure from the Materials Project or the Crystallography Open Database and relaxing it with the learned potential PET-OMat", "slab": {"atoms": 24, "thickness_A": 17.4, "surface_cell": {"a": 4.93, "b": 4.93, "gamma": 119.5}}}, "ground_state": {"method": "r²SCAN", "program": "dft", "energy_above_hull_meV_per_atom": 77, "magnetic_order": "none"}, "run_times": {"this_property": ["The learned potential PET-OMat, first guess at the structure, which DFT may not use (12 atoms): 16 s on 4 vCPUs (AMD EPYC).", "The learned potential PET-OMat, screening and relaxations of candidate slabs, 4 runs (at most 112 atoms): from 29 s (1 face) to 2.8 min (16 faces) on 16 vCPUs, summing to 5.2 min.", "r²SCAN relaxation in a fixed cell, 4 runs (cell with vacuum): from 88 s (36 atoms, 40 k-points, 8 steps) to 3.1 min (60 atoms, 25 k-points, 7 steps) on 16 vCPUs (AMD EPYC), summing to 8.4 min.", "r²SCAN single point, 7 runs: from 18 s (12 atoms, 968 k-points) to 2.0 min (60 atoms, 49 k-points, cell with vacuum) on 16 vCPUs (AMD EPYC), summing to 8.3 min.", "Together these used 5.9 vCPU-hours.", "These runs were for 4 cuts of its faces together."]}}